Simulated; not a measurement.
{"formula": "YNiSi2", "space_group": "R-3m", "property": "electric field gradients and quadrupole couplings", "method": {"name": "r²SCAN", "program": "our DFT code", "known_error": "In our tests on 74 crystals, 83 quadrupole couplings of various elements lay typically 10% from the measured ones, and within 25% four times in five, though small ones can be far off."}, "notes": ["The gradients are for atoms at rest. Vzz is the tensor's principal value of largest size. A coupling is the size of eQVzz/h, for the isotope's tabulated quadrupole moment Q (Stone, IAEA, INDC(NDS)-0833, 2021).", "The gradient at Ni is less sure than the known error says. In our repeats of gradients over 0.3 × 10²¹ V/m² that passed our other checks, our DFT code's and VASP's sizes differed by over a quarter at 17 of 48 sites of Ni and 12 of 44 of Ir, against 4% of all others."], "caution": "Some of these results are doubtful; see the notes after them.", "values": {"sites": {"Y": {"Vzz_1e21_V_per_m2": 2.24, "asymmetry": 0.0}, "Ni": {"Vzz_1e21_V_per_m2": -2.81, "asymmetry": 0.0, "Vzz_axis": "along c", "isotope": "61Ni", "quadrupole_coupling_size_MHz": 11.0, "highest_NQR_line_MHz": 5.5}, "Si": {"Vzz_1e21_V_per_m2": 0.11, "asymmetry": 0.0}}}, "structure": {"cell": {"a": 3.858, "c": 15.299}, "sites": [["Y", "3a", 0, 0, 0], ["Ni", "3b", 0, 0, 0.5], ["Si", "6c", 0, 0, 0.2097]], "relaxed_in": "r²SCAN", "starting_structure": "a calculated one from the Alexandria database"}, "ground_state": {"method": "r²SCAN", "program": "our DFT code", "energy_above_hull_meV_per_atom": 69, "magnetic_order": "none"}, "notes_on_the_results": {"notes": ["By Löwdin's projections, Ni's d orbitals hold 8.90 electrons, and dxy + dx²−y² − (dxz + dyz)/2 − dz² is −0.19, with z along the axis of Vzz. These counts move charge from anions to cations, so they compare only between sites with like neighbours, and to about 0.03 electron. A positive imbalance makes Vzz more positive, but uneven p orbitals, which aren't counted, often outweigh it.", "At Y and Si, a coarser mesh of k-points may change the gradient by up to a quarter, or by 0.04 × 10²¹ V/m² where it is small.", "The remaining notes are on the crystal's structure and ground state.", "The crystal lies 69 meV per atom above another structure of this formula, one from the Materials Project in space group Cmcm."]}, "run_times": {"this_property": ["Our DFT code, r²SCAN single point with electric field gradients (4 atoms, 18,225 k-points): 22 s on 16 vCPUs (Intel Xeon).", "Our DFT code, r²SCAN single point with electric field gradients (4 atoms, 6,615 k-points): 39 s on 4 vCPUs (Intel Xeon).", "Our DFT code, r²SCAN single point (4 atoms, 4,000 k-points): 34 s on 4 vCPUs (Intel Xeon).", "Together these used 11 vCPU-minutes."]}}